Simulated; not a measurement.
{"formula": "AuNbS2", "space_group": "P-6m2", "property": "surface energy and work function", "of": {"face": "(1 0 -1 1)", "terminations": ["half a plane of S, with S at 1.08 Å and Nb at 1.45 Å beneath it as cut", "half a plane of S, with Au at 0.82 Å beneath it as cut"]}, "method": {"name": "r²SCAN on a slab", "program": "dft", "known_error": "In our r²SCAN tests, work functions were 0.2 eV too low on average and up to 0.7 (37 faces of 16 crystals), and five elements' mean surface energies within 21% of measurement; compounds' are untested."}, "notes": ["The surface stress is rough: in our test on one face of a metal, it went from 0.8 to 1.9 N/m with the mesh and the thickness.", "The cut leaves half of one plane on each side, and a face that ends in a whole plane can have very different values.", "The cut breaks 9.0 Nb–S (2.47 Å), 7.2 Nb–Nb (3.35 Å) and 1.8 Au–S (2.32 Å) bonds per nm², for the two new faces together.", "The slab's two sides differ, so its energy and stress are their means, and any pair of numbers is in the order of the terminations.", "The slab is bare and stoichiometric. A learned potential (PET-OMat) chose its cut and starting positions, from which r²SCAN relaxed it, with its middle held. A reconstruction may have been missed, and no other thickness was tried.", "The values leave out spin–orbit coupling."], "caution": "Some of these results are doubtful; see the notes after them.", "structure": {"cell": {"a": 3.351, "c": 7.725}, "sites": [["Au", "1a", 0, 0, 0], ["Nb", "1d", "1/3", "2/3", 0.5], ["S", "2g", 0, 0, 0.3006]], "relaxed_in": "r²SCAN", "starting_structure": "a calculated one, made by putting other elements into a structure from the Materials Project or the Crystallography Open Database and relaxing it with the learned potential PET-OMat", "slab": {"atoms": 48, "thickness_A": 16.3, "surface_cell": {"a": 6.7, "b": 8.42, "gamma": 78.5}}}, "values": {"mean_surface_energy_J_per_m2": 1.11, "work_function_eV": [5.31, 5.01], "mean_tensile_surface_stress_averaged_over_directions_N_per_m": 1.4, "outer_atoms_move_out_from_slab_middle_A": [{"S": 0.0}, {"S": -0.06}]}, "ground_state": {"method": "r²SCAN", "program": "dft", "energy_above_hull_meV_per_atom": 0, "magnetic_order": "none"}, "notes_on_the_results": {"notes": ["Relaxing moves Au atoms by up to 3.9 Å, so the values are of a face that has rearranged, and may no longer end as it was cut.", "Another cut of this face gives 1.27 J/m², as the mean of its two sides.", "The remaining notes are on the crystal's structure and ground state.", "The ground state's bands, in r²SCAN, touch or overlap only slightly, and that functional can close a real gap."]}, "run_times": {"this_property": ["The learned potential PET-OMat, first guess at the structure, which DFT may not use (4 atoms): 8 s on 4 vCPUs (AMD EPYC).", "The learned potential PET-OMat, screening and relaxations of candidate slabs, 3 runs (at most 112 atoms): from 30 s (1 face) to 4.7 min (12 faces) on 16 vCPUs, summing to 6.3 min.", "r²SCAN relaxation in a fixed cell, 4 runs (cell with vacuum): from 25 s (20 atoms, 55 k-points, 6 steps) to 8.4 min (48 atoms, 30 k-points, 24 steps) on 16 vCPUs, summing to 10 min.", "r²SCAN single point, 6 runs: from 30 s (16 atoms, 170 k-points, cell with vacuum) to 2.7 min (48 atoms, 63 k-points, cell with vacuum) on 16 vCPUs, summing to 6.2 min.", "r²SCAN single point, 2 runs (4 atoms): 30 s (2,737 k-points) and 51 s (2,856 k-points) on 4 vCPUs (AMD EPYC).", "Together these used 6.2 vCPU-hours.", "These runs were for 4 cuts of its faces together."]}}